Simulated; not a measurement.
{"formula": "ZrHg3", "space_group": "Pm-3m", "property": "optical response and colour of a metal", "method": {"name": "r²SCAN", "program": "dft", "known_error": "In our tests on 21 metals, its reflectance near 633 nm missed the measured one by 4 percentage points in the median, but by 19 to 28 in copper, TiN and AuAl₂, and in an earlier test by 38 in VN."}, "notes": ["The spectrum is that of independent particles, without local fields or spin–orbit coupling. The free electrons' damping isn't calculated, but taken as 0.1 eV. The transitions between bands are smeared by 0.1 eV, and their lifetimes, which would smooth peaks and dips, are left out.", "A reflectance is a flat surface's at normal incidence, and the colour is that of its mirror reflection in daylight. They and ε are means over polarisations. The film is free-standing and has that mean ε, and the sunlight is AM1.5G. The sphere is far smaller than the wavelength, and a value for a range is a mean over photon energy.", "The lowest plasmon is taken as the first energy at which ε₁ rises through zero with an ε₂ under 2, or under 5 if that zero is sharp. The strongest peak of energy loss can lie far higher. Over 8 eV ε₁ often grazes zero, so the plasmon can be many eV wide, and another zero could have counted. Its energy hasn't been tested against measurement."], "caution": "The crystal's structure or ground state is in some doubt; see the notes after the results.", "values": {"unscreened_plasma_energy_of_free_electrons_eV": 4.77, "lowest_plasmon_eV": 11.82, "interband_onset_eV": null, "reflectance_percent": {"450 nm": 54, "550 nm": 59, "633 nm": 57, "650 nm": 58}, "permittivity_at_633_nm": {"ε1": 0.38, "ε2": 25}, "interband_ε2": {"0.5 eV": 21, "0.75 eV": 23, "1 eV": 24, "1.25 eV": 26, "1.5 eV": 23, "2 eV": 24, "3 eV": 13, "5 eV": 9.1}, "colour_CIELAB": {"L*": 81, "a*": -3, "b*": 4, "C*": 5}, "sunlight_absorbed_by_an_opaque_piece_percent": 42, "daylight_through_a_10_nm_film_percent": 18, "absorption_of_a_small_sphere_in_water_um2_per_um3": {"400 to 700 nm": 15, "700 to 1350 nm": 5.0}, "mean_interband_ε2_from_800_to_2500_nm": 24}, "structure": {"cell": {"a": 4.409}, "sites": [["Zr", "1a", 0, 0, 0], ["Hg", "3c", 0, 0.5, 0.5]], "relaxed_in": "r²SCAN", "starting_structure": "a measured one from the Crystallography Open Database"}, "ground_state": {"method": "r²SCAN", "program": "dft", "energy_above_hull_meV_per_atom": 6, "magnetic_order": "none"}, "notes_on_the_results": {"notes": ["The mean ε₁ first rises through zero at 0.95 eV, but with an ε₂ of 25 that is too damped to count as a plasmon. The lowest zero that is sharp, or has little loss, is the plasmon at 11.82 eV.", "Up to 8 eV, the mean ε₂ of the transitions between bands has a local peak of 29 at 1.8 eV. It is already over 1 at 0.3 eV, the lowest energy that is looked at, so no onset is given. A clear window, in which it stays under 1 just above the plasmon, is looked for only where the plasmon lies under 5 eV.", "The absorption of a small sphere of it in water has no strong, clear peak between 0.5 and 5 eV, but rises to 58 μm² per μm³ by 5 eV. The sphere's plasmon needs ε₁ near −3.5 and a small ε₂.", "The remaining notes are on the crystal's structure and ground state.", "Learned potentials relaxed some other structures of this formula and put them higher, and DFT didn't calculate them, so one may still be lower."]}, "run_times": {"this_property": ["r²SCAN single point with independent-particle optics (4 atoms, 686 k-points, 30 empty bands): 3.2 min on 4 vCPUs (AMD EPYC)."]}}